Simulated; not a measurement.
{"formula": "MgZr3Rh2", "space_group": "P4mm", "property": "a calculation that gave no result", "of": {"calculation": "magnetocrystalline anisotropy", "settings": {"functional": "r2SCAN", "self-consistent": false}}, "method": {"name": "magnetocrystalline anisotropy, for the crystal as relaxed in r²SCAN", "program": "dft"}, "notes": ["The remaining notes are on the crystal's structure and ground state.", "r²SCAN can give a metal moments that are too large, or that the real one lacks, and can choose the wrong order."], "caution": "The crystal's structure or ground state is in some doubt; see the notes after the results.", "structure": {"cell": {"a": 3.272, "c": 10.574}, "sites": [["Mg", "1a", 0, 0, 0], ["Zr", "1a", 0, 0, 0.2897], ["Zr", "1b", 0.5, 0.5, 0.4849], ["Zr", "1b", 0.5, 0.5, 0.7955], ["Rh", "1a", 0, 0, 0.6417], ["Rh", "1b", 0.5, 0.5, 0.1475]], "relaxed_in": "r²SCAN", "starting_structure": "a calculated one from the Open Quantum Materials Database"}, "ground_state": {"method": "r²SCAN", "program": "dft", "energy_above_hull_meV_per_atom": 75, "magnetic_order": "ferromagnetic", "kind_of_order_is_decided_in_this_method": false}, "notes_on_the_results": {"notes": ["The anisotropy is not settled, since the spins' response to spin–orbit coupling could not be solved.", "The remaining notes are on the crystal's structure and ground state.", "The magnetic order is undecided, since the lowest states are too close to rank with confidence."]}, "run_times": {"this_calculation": ["r²SCAN single point with force-theorem magnetic anisotropy, stopped by an error (6 atoms, 432 k-points, spin-polarised): 25 s on 16 vCPUs (AMD EPYC)."]}}